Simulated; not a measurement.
{"formula": "Ca3Cu2Zn2As4", "space_group": "P-3m1", "property": "point defect", "of": {"defect": "O on As's site", "site": ["As", "2d", "1/3", "2/3", 0.3876]}, "method": {"name": "r²SCAN supercell at one k-point, searched from several starting structures in PBEsol, corrected for its size, and set against HSE06's band edges", "program": "VASP 6.6.1, with our DFT code for the band edges and the permittivity, and pydefect 0.10.1 for the correction"}, "notes": ["O₂ is taken as no richer than at 1000 K and 1 bar, and all else is at 0 K.", "Only the nearest neighbours are listed, so longer bonds may be left out."], "caution": "Some of these results are doubtful; see the notes after them.", "values": {"host_band_gap_eV": 0.67, "stable_charges": [0, -1], "further_charges_may_be_stable": true, "transition_levels": [{"charges": "0/-1", "above_valence_band_eV": 0.01, "below_conduction_band_eV": 0.66, "kind": "shallow acceptor"}], "formation_energy_with_fermi_level_at_valence_band_top_eV": {"0": 2.49, "-1": 2.5}, "formation_energy_with_fermi_level_in_mid_gap_eV": 2.17, "growth_for_these_energies": {"favours_the_defect": "most", "chemical_potentials_from_elements_at_0_K_eV": {"O": -3.64, "As": -0.04}, "in_equilibrium_with": ["elemental Cu", "solid Ca₂CuZn₂As₃ (structure by analogy)", "solid CaO from the Materials Project"]}}, "structure": {"cell": {"a": 4.155, "c": 14.911}, "sites": [["Ca", "1a", 0, 0, 0], ["Ca", "2c", 0, 0, 0.2661], ["Cu", "2d", "1/3", "2/3", 0.1347], ["Zn", "2d", "1/3", "2/3", 0.5616], ["As", "2d", "1/3", "2/3", 0.3876], ["As", "2d", "1/3", "2/3", 0.8669]], "relaxed_in": "r²SCAN", "starting_structure": "a calculated one from the Open Quantum Materials Database"}, "ground_state": {"method": "r²SCAN", "program": "our DFT code", "energy_above_hull_meV_per_atom": 0, "magnetic_order": "none"}, "notes_on_the_results": {"notes": ["Charges from +1 to −3 were calculated, in a supercell of 77 atoms whose images lie 11.0 Å apart. There, at one mean-value k-point, away from Γ, VASP relaxed 21 defect structures with PBEsol, and then, with r²SCAN, the best at each charge that the defect held. A relaxation stops, often at its first step in the second functional, once it is predicted to gain under 4 meV more in the first or 8 meV in the second, and that gain is counted. One that runs out of steps may have up to 50 meV left. The size correction (after Kumagai and Oba) uses a static permittivity of 17 to 21 by axis, from our DFT code's perturbation theory with r²SCAN. That functional gives this crystal a direct gap of only 0.21 eV, so the permittivity is a rough one, from a coarse k-mesh that avoids the points of high symmetry. Of two sites it is on the one that is lowest at a charge of +1, by 0.78 eV in PBEsol. Its other charges were started only there, and on another site its levels may differ.", "Aligned by the mean electrostatic potential, HSE06's valence-band top lies 0.24 eV below r²SCAN's, and its conduction-band bottom 0.21 eV above r²SCAN's, whose gap is 0.21 eV with the supercell's settings. Unless it is said below, a deep level stays put while those edges move, so its depth changes by that edge's shift.", "The level (0/−1) is shallow: no deeper state of its hole was found by a search that began in PBEsol, and a hydrogen-like model with a calculated band mass of 0.25 free-electron masses binds it by under 0.01 eV.", "At a charge of −1, it has 1 Cu at 2.17 Å and 3 Ca at 2.18 Å, where As had 4 Zn at 2.52 to 2.59 Å and 3 Ca at 3.01 Å (of which 4 Zn are now 3.37 to 3.70 Å away), and lies 1.6 Å off the site. At a charge of −2, with one unpaired electron and 33% of the atoms' spin on two Zn, it has 1 Cu at 2.13 Å and 3 Ca at 2.17 Å, where As had 4 Zn at 2.52 to 2.59 Å and 3 Ca at 3.01 Å (of which 4 Zn are now 3.31 to 3.73 Å away), and lies 1.6 Å off the site.", "At a charge of −3 it or the atoms near it can rearrange, but the best such structure that was found misses being stable by 0.02 eV where it comes nearest: it has 1 Cu at 2.13 Å and 3 Ca at 2.19 Å, where As had 4 Zn at 2.52 to 2.59 Å and 3 Ca at 3.01 Å (of which 4 Zn are now 2.96 to 4.10 Å away), and lies 1.6 Å off the site, and 2 Zn atoms have moved 0.7 to 0.8 Å off their sites.", "At a charge of −2 the last electron lies on the host, is repelled by the defect, and is bound by less than the conduction-band bottom moves from r²SCAN to HSE06, so that charge isn't counted. Whether a charge more negative than −1 is stable isn't known, since that turns on an energy that this method can't give.", "These numbers aren't settled, and are only for information. With the Fermi level at the valence-band top, the formation energy came out at 3.15 eV at a charge of −2 and 3.84 eV at −3. Counted from the valence-band top, the runs put the level (−1/−2) at 0.65 eV.", "With the Fermi level at the valence-band top, the formation energy is 3.11 eV at a charge of +1. By these runs that charge is never stable, and in a larger cell the defect may not keep it.", "The remaining notes are on the crystal's structure and ground state.", "In r²SCAN, a gap as narrow as this crystal's is often half the real one, or less."], "on_the_method": {"known_error": "Twenty donors' levels were 0.15 eV from measured ones on average, but the seven deeper than 0.1 eV were 0.4 off and the worst 1.4; formation energies were 0.5 eV off for Schottky and Frenkel pairs, nearly all in halides, and a like calculation of neutral oxygen vacancies was 0.8 eV off."}}, "run_times": {"this_property": ["Our DFT code, r²SCAN single point (11 atoms, 72 k-points): 8 s on 4 vCPUs (AMD EPYC).", "Our DFT code, HSE06 single point with band energies, 3 runs (11 atoms, 98 k-points): from 69 s (bands at 1 k-point) to 2.2 min (bands at 4 k-points) on 16 vCPUs (AMD EPYC), summing to 4.7 min.", "Our DFT code, r²SCAN single point with band energies (11 atoms, 98 k-points, bands at 4 k-points): 7 s on 4 vCPUs (AMD EPYC).", "Our DFT code, r²SCAN DFPT permittivity and Born charges with their ground state (11 atoms, 54 k-points): 3.0 min on 16 vCPUs (AMD EPYC).", "Our DFT code, r²SCAN DFPT Γ-point phonons with their ground state (11 atoms, 54 k-points): 8.1 min on 16 vCPUs (AMD EPYC).", "pydefect, finite-size charge corrections, 21 runs: 2 to 4 s each on 4 vCPUs (AMD EPYC), summing to 54 s.", "Its runs, timed or not, include those on the perfect crystal, and any on an element, but not those behind its hull of competing phases."]}}